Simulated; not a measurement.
{"formula": "Ba2Eu3Si7", "space_group": "P-62m", "property": "magnetic moments under pressure", "method": {"name": "r²SCAN, from cells of slightly less and more volume with the shape and atoms relaxed, at 0 K", "program": "dft", "known_error": "In our tests of r²SCAN on three strongly magnetic metals, the net moment's fall with pressure was within 12% of the measured one in two of them, but three times too small in YFe₂, and in 29 crystals whose d ln m/d ln V was 1 or more, another meta-GGA found no magnetic order in half, and typically differed by a factor of two in the rest."}, "notes": ["The remaining notes are on the crystal's structure and ground state.", "r²SCAN puts Eu's filled 4f levels too high, which narrows the gap of a compound of divalent Eu or closes it, and its volume can be 5% too small.", "r²SCAN can choose the wrong magnetic order in a metal."], "structure": {"cell": {"a": 9.246, "c": 4.113}, "sites": [["Ba", "2c", "1/3", "2/3", 0], ["Eu", "3g", 0.2529, 0, 0.5], ["Si", "1a", 0, 0, 0], ["Si", "3f", 0.7426, 0, 0], ["Si", "3g", 0.6015, 0, 0.5]], "relaxed_in": "r²SCAN", "starting_structure": "a calculated one from the Materials Project"}, "values": {"log_moment_slope_with_log_volume": 0.04, "hydrostatic_bulk_modulus_GPa": 53.7}, "ground_state": {"method": "r²SCAN", "program": "dft", "energy_above_hull_meV_per_atom": 0, "magnetic_order": "antiferromagnetic"}, "notes_on_the_results": {"notes": ["With 2% less and more volume (steps of 0.02 in ln V), and the shape and atoms relaxed, in the same magnetic order, the pressure changes by +1.13 and −1.02 GPa, which is a bulk modulus of 53.7 GPa. Each 1% of volume changes a by 0.32% and c by 0.35%.", "The integral of the spin density's size, which is 1.79 μB per atom, changes by −0.07% when squeezed and by +0.07% when stretched, so d ln m/d ln V is 0.04."]}, "run_times": {"this_property": ["r²SCAN relaxation in a fixed cell, 5 runs (24 atoms, 162 k-points, spin-polarised): from 63 s to 73 s (both of those: 3 steps) on 16 vCPUs (AMD EPYC), summing to 5.7 min."]}}